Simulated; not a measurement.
{"formula": "Er", "space_group": "P6_3/mmc", "property": "the elastic constants, and the bulk, shear and Young's moduli, in a hybrid", "method": {"name": "small strains in a hybrid, starting from the crystal as relaxed in B3LYP", "program": "dft", "run_in": "B3LYP", "by_quantity": ["elastic constant C₁₁, elastic constant C₁₂, elastic constant C₁₃, elastic constant C₃₃, elastic constant C₄₄, elastic constant C₆₆, isotropic Poisson's ratio, isotropic shear modulus, isotropic Young's modulus: B3LYP; perhaps far from converged in the k-mesh"], "in_general": "The crystal is strained slightly along each independent direction, in the hybrid that relaxed it and its own magnetic order. Each cell's atoms are relaxed on a coarse k-mesh, and r²SCAN's change of stress on a fine one corrects for that, except in a magnetic or correlated insulator, or where a strain nearly closes r²SCAN's gap. The moduli are Hill's means at 0 K. The DFT code relaxes the crystal and each strained cell's atoms, and gives the stresses. Our own scripts combine them and fit the constants.", "caveats": ["A hybrid's shear constants of a metal may be far from converged on this k-mesh, and any instability may be the mesh's. In one test in PBE0, C₁₁ − C₁₂ ran from −29 to +86 GPa over five meshes.", "Those differ slightly, which adds to the error of any difference between the runs, and can by itself fail a check.", "Our PAW files hold the 4f electrons of Er in the core, as those of a trivalent ion, so its 4f moments and levels are left out unless a method treats that shell by name."]}, "caution": "Some of these results are doubtful; see the notes after them.", "values": {"bulk_modulus_in_GPa": 43, "shear_modulus_in_GPa": 28, "Young's_modulus_in_GPa": 69}, "structure": {"cell": {"a": 3.607, "c": 5.654}, "sites": [["Er", "2c", "1/3", "2/3", 0.25]], "relaxed_in": "B3LYP", "starting_structure": "a measured one from the Crystallography Open Database"}, "notes_on_the_results": {"notes": ["The DFT code strained the relaxed crystal in B3LYP. Its largest moment is 0.21 μB. Its stresses are corrected for a coarse k-mesh by runs of r²SCAN. r²SCAN has next to no gap there, so that correction is rough. With unscreened exchange a metal's shear constants may be further off. In our tests of HSE06 on six metals, a third fewer k-points along each axis of the coarse mesh moved the bulk modulus by up to 1% and the shear modulus by up to 17%. None of the six had moments, and a magnet's moduli may move more.", "Elastic constants in GPa (atoms relaxed under strains of about 2%, x along a and y in the plane of a and b, averaged over magnetic domains): C₁₁ = 86.9, C₁₂ = 28.9, C₁₃ = 20.7, C₃₃ = 72.2, C₄₄ = 26.1.", "A polycrystal, by Hill's mean: bulk modulus 42.6 GPa, shear modulus 27.9 GPa, Young's modulus 68.7 GPa, Poisson's ratio 0.23.", "Held at the hybrid's lattice and not its own, and with its atoms relaxed, r²SCAN gives a bulk modulus of 40.3 GPa and a shear modulus of 28.8 GPa."], "on_the_method": {"caveats": ["The DFT code strained the relaxed crystal in B3LYP. Its largest moment is 0.21 μB. Its stresses are corrected for a coarse k-mesh by runs of r²SCAN.", "r²SCAN has next to no gap there, so that correction is rough. With unscreened exchange a metal's shear constants may be further off. In our tests of HSE06 on six metals, a third fewer k-points along each axis of the coarse mesh moved the bulk modulus by up to 1% and the shear modulus by up to 17%."]}}, "run_times": {"this_calculation": ["r²SCAN relaxation in a fixed cell for the elastic constants, 6 runs (4 atoms, 2,800 k-points, spin-polarised): from 24 s (1 step) to 7.4 min (3 steps) on 16 vCPUs, summing to 21 min.", "B3LYP relaxation in a fixed cell for the elastic constants, 5 runs (4 atoms, 225 k-points, spin-polarised): from 4.7 min to 20 min (both of those: 4 steps) on 16 vCPUs, summing to 59 min.", "r²SCAN single point for the elastic constants, 5 runs (4 atoms, 225 k-points, spin-polarised): 11 to 16 s each on 4 vCPUs, summing to 66 s.", "r²SCAN single point for the elastic constants, 6 runs (4 atoms, 2,800 k-points, spin-polarised): 36 s to 2.8 min each on 16 vCPUs, summing to 7.7 min.", "B3LYP single point for the elastic constants, unfinished (4 atoms, 432 k-points, spin-polarised): 5.0 h on 16 vCPUs (AMD EPYC).", "Together these used 104 vCPU-hours."]}}